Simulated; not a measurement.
{"formula": "ZrSnF6", "space_group": "Cmme", "property": "large polarons", "method": {"name": "r²SCAN+rVV10, by Fröhlich's model and Feynman's solution of it, from the band masses, the Born charges and the vibrations at Γ, with the response to a field in r²SCAN", "program": "dft", "known_error": "In our tests on six simple semiconductors and halides, the electrons' coupling lay within 20% of the value that follows from measurements in five (listed by Devreese, arXiv:cond-mat/0004497) and was half of it in CuCl (whose measured phonon we took from memory), and holes, edges of d or f bands and compounds of Pb, Bi or Po weren't tested."}, "notes": ["Spin–orbit coupling is left out. Where an edge is made of the levels of Sn, other than s levels, it can change that carrier's mass severalfold, and the other values change with the mass.", "Masses are in electron masses, at the polar phonons' energy from each band edge, and α is the Fröhlich coupling. The model leaves out short-range forces, which can trap a carrier whatever its α.", "Here k is in the reciprocal vectors of the cell that is given.", "The remaining notes are on the crystal's structure and ground state.", "The gap of a halide in r²SCAN+rVV10 is typically 25 to 35% too narrow, by our tests."], "caution": "Some of these results are doubtful; see the notes after them.", "values": {"electron_frohlich_coupling": null, "electron_polaron_binding_meV": null, "electron_polaron_mass_m_e": null, "hole_frohlich_coupling": null, "hole_polaron_binding_meV": null, "hole_polaron_mass_m_e": null, "mean_longitudinal_polar_phonon_meV": null}, "structure": {"cell": {"a": 7.385, "b": 11.405, "c": 5.23}, "sites": [["Zr", "4a", 0.25, 0, 0], ["Sn", "4g", 0, 0.25, 0.4847], ["F", "8m", 0, 0.0626, 0.8222], ["F", "16o", 0.1813, 0.1319, 0.2494]], "relaxed_in": "r²SCAN+rVV10", "starting_structure": "a guess, made by putting other elements into another crystal's structure, and relaxing or resizing it with learned potentials"}, "ground_state": {"method": "r²SCAN+rVV10", "program": "dft", "energy_above_hull_meV_per_atom": 7, "magnetic_order": "none"}, "notes_on_the_results": {"notes": ["A vibration at Γ is imaginary, at 51i cm⁻¹, so the crystal would distort. That vibration's kinetic energy is 100% F.", "ε∞ is 3.04. What follows is for the undistorted crystal, and leaves out any vibration that stays imaginary with the long wave's own field. By the others, 1/ε∞ − 1/ε₀, as a mean over directions, is 0.268. The longitudinal polar modes that screen most lie between 27 and 74 meV. Of all this, only ε∞ counts as a value.", "Electrons, at the zone-boundary point k = (0, 1, 0.5): the conductivity mass is 1.9, and α uses ⟨√m⟩² = 3.3. Summed over the polar modes, α is 8.06, and with a mean phonon of 52 meV the length √(ħ/2mω) is 4.7 Å. The polaron is bound by 511 meV, and its mass is 830. With the band's anisotropy, the coupling is taken to add to the polaron's mass as α = 13.12 would in a round band. By direction and band, the masses run from about 0.72 to 26 or more, so one mass stands for them only roughly. The polaron's binding and mass are unsure, since so strongly coupled a carrier may well trap itself and hop, which a large polaron's model doesn't describe. None of these numbers for the electrons counts as a value, since the crystal would distort, and since in r²SCAN+rVV10 another valley at the zone-boundary point k = (0, 1, 0), or a flat stretch of the band, lies within 0.05 eV of their edge, and the model leaves that out.", "Holes, at the zone-boundary point k = (0, 1, 0.5): the conductivity mass is 1.5, and α uses ⟨√m⟩² = 1.7. Summed over the polar modes, α is 5.82, and with a mean phonon of 52 meV the length √(ħ/2mω) is 6.6 Å. The polaron is bound by 334 meV, and its mass is 21. With the band's anisotropy, the coupling is taken to add to the polaron's mass as α = 6.96 would in a round band. By direction and band, the masses run from about 0.75 to 4.3 or more, so one mass stands for them only roughly. The polaron's binding and mass are unsure, since so strongly coupled a carrier may well trap itself and hop, which a large polaron's model doesn't describe. None of these numbers for the holes counts as a value, since the crystal would distort, and since in r²SCAN+rVV10 another valley at Γ, or a flat stretch of the band, lies within 0.05 eV of their edge, and the model leaves that out.", "The remaining notes are on the crystal's structure and ground state.", "The crystal lies 7 meV per atom above another structure of this formula, a measured one (COD 1567866) in space group P2/c."]}, "run_times": {"this_property": ["r²SCAN+rVV10 finite-difference Γ-point phonons with their ground state (16 atoms, 54 k-points): 85 s on 16 vCPUs (Intel Xeon).", "r²SCAN DFPT permittivity and Born charges with their ground state (16 atoms, 54 k-points, further k-points of its own for the field's response): 28 s on 16 vCPUs (Intel Xeon).", "r²SCAN+rVV10 single point with band energies (16 atoms, 54 k-points, bands at 56 k-points): 3 s on 16 vCPUs (AMD EPYC).", "r²SCAN+rVV10 single point with band energies, 5 runs (16 atoms, 54 k-points): from 7 s (bands at 4 k-points) to 20 s (bands at 22 k-points) on 4 vCPUs (Intel Xeon), summing to 65 s.", "Together these used 35 vCPU-minutes."]}}